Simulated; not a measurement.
{"formula": "Sr2Cu(PO4)2", "space_group": "C2/m", "property": "magnetic ordering temperature, exchange couplings and magnons", "method": {"name": "r²SCAN+U (U = 3 eV on Cu) fit to collinear orders' energies, with a classical Monte Carlo", "program": "The DFT code and UppASD 6.0.2", "known_error": "Our tests had too few crystals with such spins to give its error."}, "notes": ["The couplings are from the energies of collinear orders, with the relaxed crystal held. 10 runs were made, in cells of up to 26 atoms. The k-meshes have 24 to 36 points.", "They are fitted to E = −Σ J e·e over pairs of unit vectors, so a positive J favours parallel spins. There are 5 couplings, out to 8.3 Å, which take in those of longer bonds. They have as many terms as there are energies, so nothing tests the fit.", "Without a U, this fit gave KCuF₃ five times its measured temperature, so with spins on Cu its temperatures may be far too high.", "The Curie–Weiss temperature is much rougher than an ordering temperature, and can have the wrong sign where couplings compete.", "A coupling's neighbours are the number of such pairs that an atom of its first site has, on average.", "With the same couplings, quantum spins S would have mean-field and Curie–Weiss temperatures (S + 1)/S times as large as these classical ones.", "With a U the couplings and magnons may still be too strong. Classical spins order too low, which can hide that in the temperature.", "The remaining notes are on the crystal's structure and ground state.", "In our tests on ten oxides and oxychlorides of divalent Cu, the gap in r²SCAN with a U missed measured ones by 0.4 eV on average, and was from 1.0 too narrow to 0.4 too wide.", "r²SCAN+U can choose the wrong magnetic order, or give one to a crystal that really has none."], "caution": "Some of these results are doubtful; see the notes after them.", "structure": {"cell": {"a": 11.537, "b": 5.084, "c": 6.573, "beta": 106.52}, "sites": [["Sr", "4i", 0.3285, 0, 0.2838], ["Cu", "2a", 0, 0, 0], ["P", "4i", 0.3575, 0, 0.7913], ["O", "4i", 0.2289, 0, 0.6395], ["O", "4i", 0.4511, 0, 0.6698], ["O", "8j", 0.1303, 0.255, 0.0609]], "relaxed_in": "r²SCAN+U (U = 3 eV on Cu)", "starting_structure": "a calculated one from the Open Quantum Materials Database"}, "values": {"neel_temperature_K": null, "mean_field_temperature_K": 42, "curie_weiss_temperature_K": -43, "model_keeps_the_order": true, "magnon_bandwidth_meV": 22, "fastest_magnon_speed_km_per_s": 17, "mean_spins_with_what_they_induce_μB": {"Cu": 1.0}, "chief_couplings": [{"pair": "Cu–Cu", "distance_Å": 5.08, "neighbours": 2, "spins": "opposed", "J_meV": -5.46}, {"pair": "Cu–Cu", "distance_Å": 6.3, "neighbours": 4, "spins": "half opposed", "J_meV": -0.05}, {"pair": "Cu–Cu", "distance_Å": 6.57, "neighbours": 2, "spins": "parallel", "J_meV": 0.0}, {"pair": "Cu–Cu", "distance_Å": 7.83, "neighbours": 4, "spins": "half opposed", "J_meV": 0.0}, {"pair": "Cu–Cu", "distance_Å": 8.31, "neighbours": 4, "spins": "opposed", "J_meV": 0.0}]}, "measured": ["The measured Néel temperature is 0.085 K (quoted by Salunke et al., arXiv:0709.2228, 2007)."], "ground_state": {"method": "r²SCAN+U", "program": "dft", "energy_above_hull_meV_per_atom": 0, "magnetic_order": "antiferromagnetic"}, "notes_on_the_results": {"notes": ["All of one atom's couplings add up to: Cu +10.9 meV. In such a sum each counts as positive where it favours this order. In the model, parallel spins lie 11 meV per spin above this order, with the structure held.", "In the model this order is stable against every small turn, so no spiral, canting or other order lies lower.", "In a classical Monte Carlo (UppASD) it orders at 1.4 K, against 42 K in mean field. Its couplings of over a twentieth of the strongest join the spins only into chains. The Monte Carlo's figure then rests on what little holds the order together, and on the shape of the sample that was simulated, so it isn't given as a value. Whether and where the real crystal orders would also depend on quantum fluctuations and on the anisotropy, which is left out.", "The magnons are from linear spin-wave theory without anisotropy. The long waves' speed in the slowest direction couldn't be settled.", "The remaining notes are on the crystal's structure and ground state.", "The crystal's relaxation began in space group P-1 with 13 atoms in the primitive cell, and ended within 0.03 Å of the higher symmetry of space group C2/m."]}, "run_times": {"this_property": ["r²SCAN+U single point, 10 runs (26 atoms, spin-polarised): from 9 s (24 k-points) to 13 s (36 k-points) on 16 vCPUs (AMD EPYC), summing to 1.9 min.", "UppASD, classical Heisenberg Monte Carlo temperature scan with the model's ground state and spin waves (2 spins and 16 couplings per cell, supercells of some thousands of spins): 24 s on 16 vCPUs (Intel Xeon).", "Together these used 38 vCPU-minutes."]}}